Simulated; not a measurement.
{"subject": "Segregation of S to the coincidence interface of Ru(0001) with O-terminated α-quartz SiO2(0001)", "series": ["Guests at the coincidence interface of Ru(0001) with O-terminated α-quartz SiO2(0001), in which the guest changes", "S at the interfaces of Ru (hcp), in which the other material or the faces that meet changes"], "method": "Plane-wave PAW r²SCAN, at a cutoff of 540 eV, with no spin–orbit coupling, zero-point energy or entropy. The periodic cell has 159 sites and one guest for every 0.82 nm² of the interface, 9.8 Å from its images. Its size is fixed, and its second interface, whose atoms are held, is 14.3 Å away across the Ru. The learned potential PET-MAD proposed forms at the interface from 100 starts. r²SCAN relaxed 7 of those forms, mostly the likeliest to be lowest. The perfect crystal, in a cell of 96 sites, was searched likewise. The starts had the guest both on sites and in holes, and an atom that it replaces goes to the perfect crystal. A guest beside a vacancy wasn't tried, and a large one may lie lower there. Nor was it tried on the sites of the SiO2 or inside that, where it may lie lower. Relaxations ran to 0.015 eV/Å, looser than the program's default, on 6 k-points with a Gaussian smearing of 0.25 eV. Each energy is a single point on 31 k-points, at a smearing of 0.15 eV, with a search for lower electronic states, extrapolated to no smearing. In those the program solves a few k-points and interpolates to the rest, which isn't its default, and the search's trials take a coarser mesh. The other cells' meshes are about as dense. The other methods are such single points on r²SCAN's lowest structures, scaled to their own volume of Ru: PBEsol (510 eV, lengths × 0.9954) and RPBE (510 eV, lengths × 1.0116). Neighbours are an element's atoms up to 1.25 times as far as its nearest. A segregation energy is a form's energy less that of the guest's lowest form in the perfect crystal, so a negative one means that the interface binds it. Whether the guest would dissolve or precipitate isn't tested.", "known_errors": "In our tests on 6 cases at interfaces, twice the area moved the lowest segregation energy by 0.04 eV on average (8% of the mean size, and at most 0.11 eV), and the change in the work of separation by 0.07 eV on average (8% of the mean size, and at most 0.18 eV). Harder searches on other potentials found a form over 0.05 eV lower, in the bulk or at the interface, in none of 20 random cases, and on the faces in 4 of 20. None of those tests had a compound wire or SiO2. ", "lab_check": "Too few measurements could be compared to pass or fail our segregation energies at interfaces. Against the only one, a loosely measured enthalpy at Al's interface with Al₂O₃, r²SCAN bound the guest too weakly, by 57% of the measured size.", "clean_interface": {"method": "r²SCAN", "surface_cells_of_wire_and_partner": [13, 4], "angle_between_their_shortest_lattice_vectors_deg": 13.9, "wire_strain_percent": 0, "partner_principal_strains_percent": [-0.9, -0.9], "wire_thickness_A": 14.3, "partner_thickness_A": 11.2, "wire_atoms_in_a_full_layer": 13, "wire_atoms_added_at_the_interface": 0, "wires_outer_layers": [{"atoms": 13, "spacing_from_the_partners_first_layer_A": 1.63}], "pairs_across_the_interface": {"Ru-O": {"shortest_A": 1.97, "within_2.54_A": {"pairs_per_nm2": 19.4, "mean_A": 2.16}}, "Ru-Si": {"shortest_A": 2.73, "within_3.08_A": {"pairs_per_nm2": 4.9, "mean_A": 2.97}}}, "work_of_parting_one_layer_within_the_wire_J_m2": 5.56, "bonds_that_the_partners_bare_face_formed_A": {"O-O": [1.61, 1.61, 1.61, 1.61]}, "found_by": "learned potentials' searches over translations and the number of the wire's atoms, with the lowest forms relaxed in r²SCAN. The orientation and termination were chosen, and the interface was kept sharp."}, "in_the_perfect_crystal": [{"form": "in place of Ru", "r²SCAN": {"site_without_the_guest": {"neighbours": "12 Ru at a mean 2.67 Å", "Voronoi_volume_A3": 13.5}, "guest_off_that_site_A": 0.47, "guest_to_neighbours_A": {"Ru": [2.36, 2.37, 2.53, 2.53, 2.54, 2.54, 2.8, 2.81]}, "guest_Voronoi_volume_A3": 13.7, "largest_move_of_the_host_A": 0.06, "guest_Bader_charge_e": -0.56}}], "at_the_interface": [{"form": "in place of Ru, 0.9 Å from the plane (the roomiest site)", "such_places_per_nm2": 1.21, "r²SCAN": {"site_without_the_guest": {"neighbours": "9 Ru at a mean 2.65 Å and 3 O at a mean 2.99 Å", "Voronoi_volume_A3": 15.0}, "guest_off_that_site_A": 0.44, "guest_to_neighbours_A": {"Ru": [2.33, 2.39, 2.46, 2.51, 2.72, 2.78, 2.88], "O": [3.15, 3.2, 3.35, 3.42, 3.59, 3.61, 3.91]}, "guest_Voronoi_volume_A3": 15.6, "largest_move_of_the_host_A": 0.24, "guest_Bader_charge_e": -0.54, "segregation_energy_eV": -2.63}}, {"form": "in place of Ru, 0.8 Å from the plane", "such_places_per_nm2": 1.21, "r²SCAN": {"site_without_the_guest": {"neighbours": "1 O at a mean 2.35 Å and 9 Ru at a mean 2.66 Å", "Voronoi_volume_A3": 14.6}, "guest_off_that_site_A": 0.49, "guest_to_neighbours_A": {"Ru": [2.32, 2.38, 2.47, 2.53, 2.67, 2.84, 2.9], "O": [3.11, 3.23, 3.42, 3.47, 3.48, 3.64, 3.75]}, "guest_Voronoi_volume_A3": 15.7, "largest_move_of_the_host_A": 0.49, "guest_Bader_charge_e": -0.52, "segregation_energy_eV": -2.49}}, {"form": "in place of Ru, 0.8 Å from the plane", "such_places_per_nm2": 1.21, "r²SCAN": {"site_without_the_guest": {"neighbours": "1 O at a mean 2.11 Å and 9 Ru at a mean 2.65 Å", "Voronoi_volume_A3": 14.0}, "guest_off_that_site_A": 0.49, "guest_to_neighbours_A": {"Ru": [2.33, 2.36, 2.43, 2.45, 2.7, 2.81, 2.9], "O": [3.14, 3.22, 3.23, 3.47, 3.6, 3.82, 3.9]}, "guest_Voronoi_volume_A3": 15.4, "largest_move_of_the_host_A": 0.86, "guest_Bader_charge_e": -0.53, "segregation_energy_eV": -2.46}}, {"form": "in place of Ru, 0.7 Å from the plane", "such_places_per_nm2": 1.21, "r²SCAN": {"site_without_the_guest": {"neighbours": "2 O at a mean 2.22 Å and 9 Ru at a mean 2.73 Å", "Voronoi_volume_A3": 13.4}, "guest_off_that_site_A": 0.48, "guest_to_neighbours_A": {"Ru": [2.33, 2.39, 2.47, 2.48, 2.55, 2.72, 2.9], "O": [2.87, 3.0]}, "guest_Voronoi_volume_A3": 15.1, "largest_move_of_the_host_A": 0.66, "guest_Bader_charge_e": -0.5, "segregation_energy_eV": -2.24}}, {"form": "interstitial, 0.6 Å from the plane, towards the SiO2", "such_places_per_nm2": 1.21, "r²SCAN": {"nearest_site_of_the_clean_cell_A": 2.05, "guest_to_neighbours_A": {"Ru": [2.21, 2.21, 2.29], "O": [2.66, 2.86, 2.93, 3.06, 3.12, 3.14], "Si": [2.93, 3.35]}, "guest_Voronoi_volume_A3": 16.1, "largest_move_of_the_host_A": 0.94, "guest_Bader_charge_e": -0.34, "segregation_energy_eV": -2.2}}, {"form": "in place of Ru, 0.2 Å from the plane (the tightest site)", "such_places_per_nm2": 1.21, "r²SCAN": {"site_without_the_guest": {"neighbours": "1 O at a mean 1.97 Å and 9 Ru at a mean 2.64 Å", "Voronoi_volume_A3": 12.4}, "guest_off_that_site_A": 0.9, "guest_to_neighbours_A": {"O": [1.66], "Ru": [2.25, 2.36, 2.57]}, "guest_Voronoi_volume_A3": 13.2, "largest_move_of_the_host_A": 0.66, "guest_Bader_charge_e": 0.26, "segregation_energy_eV": -1.31}}], "lowest_form": {"segregation_energy_eV": {"r²SCAN": -2.63, "PBEsol": -2.53, "RPBE": -2.43}, "agreement": "The methods agree on the sign. In r²SCAN, PBEsol and RPBE the interface binds the guest. They span 0.20 eV, or 8% of the largest."}, "cohesion": {"method": "The cell is parted between its two materials by 13 Å of vacuum, with a dipole correction, and relaxed. The change in the work of separation is the guest's energy on the faces less that in its lowest form at the interface (Rice and Wang's measure), so a positive one strengthens it and a negative one embrittles it. This is ideal brittle parting, with no plasticity, and it matters only as far as the guest gathers there. r²SCAN relaxed 3 of the potential's forms on the faces. The two materials stay joined at the cell's second interface.", "lab_check": "This sort missed its lab check, of the sign of a guest's effect on adhesion. With the guest in the lowest form that counted on either face, r²SCAN (in some cases r²SCAN+rVV10) had the right sign in 12 of 13 cases where it lowers a measured adhesion, and in 6 of 11 where it raises one (3 of 11 before we found values on oxides' faces unsound, and stopped counting them). With the guest kept on the wire's face those were 9 of 13 and 9 of 11. Most of the measurements are loose, and a bare face can be far more reactive than a real one.", "doubts": ["The bare oxygen-rich face is far more reactive than a real one, and the lowest way of pairing its oxygens wasn't searched for.", "Some of these results are doubtful; see the notes after them."], "with_the_guest_on_the_face_of_the_wire": {"form": "added, 1.7 Å beyond the outermost plane of the face of Ru", "r²SCAN": {"guest_to_neighbours_A": {"Ru": [2.3, 2.3, 2.3]}, "largest_move_of_the_host_A": 0.12, "guest_Bader_charge_e": -0.51, "change_in_work_function_eV": 0.07, "segregation_energy_eV": -4.79}, "change_in_work_of_separation_eV_per_guest": {"r²SCAN": -2.16, "PBEsol": -2.05, "RPBE": -2.11}, "at_this_coverage": {"r²SCAN": {"J_m2": -0.42, "percent_of_the_clean_work": -9.7}}, "agreement": "The methods agree on the sign. In r²SCAN, PBEsol and RPBE it lowers the work of this parting, which may not be the easiest. They span 0.11 eV, or 5% of the largest."}, "with_the_guest_on_the_face_of_the_other_material": "No value is given. That parting may be the easier one.", "notes_on_the_results": {"doubts": ["So its faces are metastable, and the value of a guest that disturbs them is unsure by up to about 3.3 eV."]}}, "structure": {"about": "The lowest form at the interface, relaxed in r²SCAN, in Å, from the guest outwards. The interface is normal to z.", "cell": [[9.465, 2.342, 0.0], [-6.761, 7.026, 0.0], [0.334, -0.033, 25.426]], "atoms": "S 0.00 0.00 0.00; Ru 0.31 -1.27 -1.93; Ru -1.16 -2.09 0.07; Ru -2.43 0.33 0.13; Ru -1.09 1.11 -1.96; Ru 1.59 -2.19 0.30; Ru 1.65 1.14 -1.93; Ru -1.08 2.67 0.07; Ru 3.02 0.46 0.16; Ru 1.57 2.70 0.41; O 0.03 2.56 1.84; O -2.39 0.30 2.10; O 2.40 1.34 1.92; Ru -2.44 -1.23 -1.94; O -0.34 -0.78 3.31; Si -1.88 -1.02 2.87; O 3.03 -1.05 1.63; O -2.12 -2.27 1.84; Ru 2.96 -1.24 -1.85; O 0.70 -3.32 1.95; Ru 0.29 3.44 -1.92; Ru 0.27 0.33 -4.04; Si 2.94 0.12 2.84; Ru -3.74 -1.99 0.12; Ru -1.09 -3.60 -1.95; Ru 1.62 -3.56 -1.91; Ru -3.79 1.10 -1.95; Ru -3.78 2.60 0.10; O 2.07 -0.42 4.08; Ru -1.09 -2.01 -4.07; Ru -2.45 3.48 -1.92; Si 0.57 -0.69 4.63; Si -0.48 3.73 2.87; Ru -2.45 0.33 -4.07; Ru 1.64 -2.02 -4.05; Ru 4.33 1.09 -1.91; Ru 4.42 -2.10 0.25; Ru -1.10 2.68 -4.07; Ru 2.97 0.32 -4.05; Ru 1.62 2.68 -4.03; Ru -5.09 0.38 0.12; O -4.56 1.60 1.79; O -1.52 3.05 3.88; O -2.64 -1.44 4.24; O 4.39 0.55 3.39; O 0.14 0.52 5.62; O 0.72 4.37 3.71; O 0.50 -2.06 5.48; O 2.65 -3.68 3.74; Ru -3.79 -2.01 -4.05; Ru 5.65 -1.25 -1.92; O 1.74 2.53 5.30; Ru -3.79 2.67 -4.05; Ru 4.30 -2.00 -4.04; Si -2.89 2.93 4.72; O -3.07 1.43 5.27; Ru 0.27 -1.23 -6.18; O 5.68 -2.12 1.91; Ru -1.09 1.12 -6.18; Si 1.94 4.01 4.70; Ru 1.62 1.12 -6.19; Si -5.25 2.62 2.85; Ru -5.15 0.33 -4.06; Si 0.87 1.73 6.41; Ru -2.44 -1.23 -6.19; Ru -6.52 1.08 -1.90; Ru 2.97 -1.23 -6.18; Ru -6.55 2.68 0.10; Ru 0.26 3.45 -6.18; Si 5.34 0.53 4.70; Ru -1.09 -3.58 -6.18; Si -0.21 -2.97 6.61; Ru 7.00 -2.00 0.09; Ru 1.61 -3.57 -6.20; Ru -3.80 1.12 -6.20; O -0.72 -4.33 5.93; O -4.54 -0.71 5.81; O -6.17 1.74 3.84; Si -3.75 0.55 6.45; Ru -2.45 3.46 -6.20; O 5.25 -0.95 5.32; O -0.26 2.67 7.09; Ru 4.31 1.11 -6.17; O -1.53 -2.29 7.25; O 3.89 -3.09 5.98; O 1.81 1.22 7.60; O 3.32 -0.84 7.13; O -2.62 0.07 7.51; Ru -6.49 2.66 -4.05; Si 4.52 -1.72 6.53; Ru 0.27 0.34 -8.32; Ru 7.02 -2.02 -4.05; O 0.91 -3.25 7.75; Ru 5.67 -1.23 -6.19; Si -1.92 -1.14 8.32; Ru -1.09 -2.00 -8.33; Ru -2.45 0.33 -8.32; Ru 1.62 -2.00 -8.34; Si 2.81 0.17 8.28; O -4.86 1.43 7.21; Ru -1.09 2.68 -8.34; Ru 2.96 0.34 -8.33; Ru 1.61 2.68 -8.32; O -0.53 -0.68 8.98; Ru -6.50 1.12 -6.19; Si -0.34 3.78 8.28; Ru -3.79 -2.00 -8.31; Ru -3.81 2.68 -8.34; Ru 4.31 -2.00 -8.33; O 2.04 -0.69 9.42; O 5.62 -1.98 7.68; O 1.12 4.15 8.81; Ru -5.16 0.34 -8.33; O 4.03 0.97 8.94; O -2.92 -1.65 9.48; O -3.61 2.87 9.00; Si -5.07 2.51 8.39; Si 0.59 -0.74 10.13; O -1.14 3.28 9.59; Ru 0.27 -1.23 -10.48; Ru -1.09 1.11 -10.44; Ru 1.62 1.12 -10.46; Ru -2.44 -1.23 -10.47; Ru -6.50 2.68 -8.34; Ru 2.97 -1.23 -10.48; Si -2.58 3.02 10.23; Ru 0.26 3.45 -10.49; Si 2.06 3.97 10.13; Ru 7.02 -2.02 -8.33; O 0.32 0.55 11.07; Ru -1.11 -3.56 -10.45; Si -4.37 -1.35 10.15; Ru -3.81 1.11 -10.46; Ru 1.60 -3.55 -10.50; Ru -2.46 3.48 -10.48; O 0.56 -2.04 11.13; Ru 4.31 1.14 -10.45; O 1.96 2.57 10.92; O -5.91 1.91 9.61; O -2.31 1.79 11.29; O -4.41 0.04 10.96; Ru 5.66 -1.23 -10.43; O -0.98 -4.23 11.23; O 3.60 -2.86 11.25; O 4.75 -0.17 11.26; Ru -6.50 1.12 -10.48; Ru 0.25 0.38 -12.46; Ru -1.05 -1.98 -12.52; Ru -2.45 0.37 -12.47; Ru -1.14 2.65 -12.48; Ru 1.53 -1.99 -12.60; Ru 3.03 0.34 -12.51; Ru 1.63 2.65 -12.53; Ru -3.85 -2.05 -12.45; Ru -3.78 2.65 -12.51; Ru 4.33 -2.00 -12.54; Ru -5.11 0.32 -12.53; Ru -6.60 2.69 -12.52; Ru 7.03 -2.01 -12.51"}, "run_times": ["relaxations with the learned potential PET-MAD, which propose the guest's sites, 3 runs (96 to 159 atoms): 98 to 1,276 s each on 16 vCPUs (AMD EPYC, Intel Xeon).", "r²SCAN relaxation, 4 runs (96 to 159 atoms): 108 to 465 s each on 8 vCPUs (AMD EPYC, Intel Xeon).", "r²SCAN single point, with a search for lower electronic states, in the DFT code, 8 runs (96 to 160 atoms): 428 to 5,976 s each on 16 vCPUs (AMD EPYC, Intel Xeon).", "PBEsol stresses of the perfect crystal, for its lattice, in the DFT code (2 atoms): 13 s on 16 vCPUs (AMD EPYC).", "PBEsol single point, with a search for lower electronic states, in the DFT code, 2 runs (96 atoms): 361 to 543 s each on 8 vCPUs (AMD EPYC).", "RPBE stresses of the perfect crystal, for its lattice, in the DFT code (2 atoms): 13 s on 16 vCPUs (AMD EPYC).", "RPBE single point, with a search for lower electronic states, in the DFT code, 2 runs (96 atoms): 391 to 585 s each on 8 vCPUs (AMD EPYC).", "r²SCAN relaxation, 14 runs (159 to 160 atoms): 269 to 1,163 s each on 16 vCPUs (AMD EPYC, AMD EPYC 9755, Intel Xeon, Intel Xeon 6975P-C).", "r²SCAN single point, with a search for lower electronic states, in the DFT code, 2 runs (159 atoms): 54 to 86 s each on one H200.", "PBEsol single point, with a search for lower electronic states, in the DFT code, 3 runs (159 to 160 atoms): 25 to 43 s each on one H100.", "PBEsol single point, with a search for lower electronic states, in the DFT code, 2 runs (159 atoms): 25 to 33 s each on one H200.", "RPBE single point, with a search for lower electronic states, in the DFT code (159 atoms): 517 s on 16 vCPUs (AMD EPYC).", "RPBE single point, with a search for lower electronic states, in the DFT code, 3 runs (159 to 160 atoms): 30 to 48 s each on one H100.", "r²SCAN relaxation (159 atoms): 20 s on one H200.", "r²SCAN relaxation, 4 runs (159 to 160 atoms): 20 to 26 s each on one H100.", "r²SCAN single point, with a search for lower electronic states, in the DFT code, 2 runs (159 to 160 atoms): 84 to 98 s each on one H100.", "RPBE single point, with a search for lower electronic states, in the DFT code (159 atoms): 42 s on one H200."]}